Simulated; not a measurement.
{"series": "A molecule breaks one of a surface atom's bonds (the etchant: HF; the surface: Si(100)-(2×1), with one H on each dimer atom; the site: 1; the bond: to *Si (a back bond); the atom's end groups: F₃; the atom's bonds to the solid: 1; the earlier steps: 2 × HF)", "what_changes": "the proton's relay", "about": "These values are gathered from the members' own records, and the series may have further members that aren't given here. A pair of members is compared in the methods that have both. The methods disagree on it if two put it in opposite orders, each by more than any stated margin, and it's otherwise too close to tell if one is within that margin. Signs are counted likewise. A percentage is null where the mean size is within the margin. Agreement between methods doesn't show that they're right.", "quantities": [{"quantity": "the barrier from the lowest earlier minimum on the surface to the saddle, in eV", "methods_and_checks": ["Plane-wave PAW DFT on slabs in the DFT code, with no zero-point terms. A learned potential proposed the structures, r²SCAN+rVV10 converged them, and any other method is a single point on those. Where 17 saddles from the same search were set against experiments, mostly for small molecules on silicon and metals, r²SCAN+rVV10's energy from the gas was off by 0.38 eV on average (70% of their mean size), and too low in 16. Against seven measured activation energies of eliminations from silanes, halodisilanes and germanes in the gas, r²SCAN+rVV10 with zero-point terms was off by 0.18 eV on average (8%), and missed our mark on the changes between like reactions (0.28 eV off, or about 100% of their mean size). On those molecules ωB97M-V (7%) and CCSD(T) (5%) met our marks. The highest step of one atom's removal didn't predict the measured activation energies of eight whole etches of Si and SiO₂, and missed our mark. Three of those, all by halogens or their atoms, had a stage for which no path to a stable product was found, and the other five were off by 0.8 eV on average (about 80%). RPBE has no dispersion term, so can put a state that dispersion binds, as it does a large adsorbed molecule, far too high. The methods' agreement is therefore also counted without it. A value “on a cluster” is a hybrid's on the slab, corrected to the named method on a cluster that is cut from it, and so isn't independent of that hybrid's."], "members": [{"member": "HF", "note": "Its own record lists a doubt. On its path the second molecule reacts by itself, and relays no proton, and the first only takes its place afterwards. Earlier steps left its group in a pit, and the value includes the relief of any strain there.", "r²SCAN+rVV10": 1.56, "CCSD(T) on a cluster": 1.9, "HSE06-D3(BJ)": 1.82, "rev-vdW-DF2": 1.58, "RPBE": 1.83, "ωB97M-V": 1.78}, {"member": "H₂O", "note": "Its own record lists a doubt. Earlier steps left its group in a pit, and the value includes the relief of any strain there.", "r²SCAN+rVV10": 1.3, "CCSD(T) on a cluster": 1.67, "HSE06-D3(BJ)": 1.38, "rev-vdW-DF2": 1.37, "RPBE": 1.54, "ωB97M-V": 1.56}, {"member": "NH₃", "note": "Its own record lists a doubt. Earlier steps left its group in a pit, and the value includes the relief of any strain there.", "r²SCAN+rVV10": 0.58, "CCSD(T) on a cluster": 0.67, "HSE06-D3(BJ)": 0.57, "rev-vdW-DF2": 0.64, "RPBE": 0.9, "ωB97M-V": 0.64}, {"member": "none", "note": "Its own record lists a doubt. Earlier steps left its group in a pit, and the value includes the relief of any strain there.", "r²SCAN+rVV10": 1.45, "CCSD(T) on a cluster": 1.81, "HSE06-D3(BJ)": 1.63, "rev-vdW-DF2": 1.45, "RPBE": 1.54, "ωB97M-V": 1.7}], "agreement": {"margin": 0.03, "all methods but CCSD(T) on a cluster and RPBE": {"on_each_member's_sign": {"agree": 4, "disagree": 0}, "on_each_pair's_order": {"agree": 6, "disagree": 0}}, "all methods": {"on_each_member's_sign": {"agree": 4, "disagree": 0}, "on_each_pair's_order": {"agree": 5, "disagree": 0, "too_close_to_tell": 1}}, "HSE06-D3(BJ) against r²SCAN+rVV10": {"on_each_member's_sign": {"agree": 4, "disagree": 0}, "on_each_pair's_order": {"agree": 6, "disagree": 0}, "mean_difference": 0.127, "mean_absolute_difference_as_percent_of_the_mean_size": 10.8, "mean_absolute_difference_in_changes_between_members_as_percent_of_their_mean_size": 29.4}, "rev-vdW-DF2 against r²SCAN+rVV10": {"on_each_member's_sign": {"agree": 4, "disagree": 0}, "on_each_pair's_order": {"agree": 6, "disagree": 0}, "mean_difference": 0.0375, "mean_absolute_difference_as_percent_of_the_mean_size": 3.1, "mean_absolute_difference_in_changes_between_members_as_percent_of_their_mean_size": 8.1}, "ωB97M-V against r²SCAN+rVV10": {"on_each_member's_sign": {"agree": 4, "disagree": 0}, "on_each_pair's_order": {"agree": 6, "disagree": 0}, "mean_difference": 0.198, "mean_absolute_difference_as_percent_of_the_mean_size": 16.2, "mean_absolute_difference_in_changes_between_members_as_percent_of_their_mean_size": 20.4}, "CCSD(T) on a cluster against r²SCAN+rVV10": {"on_each_member's_sign": {"agree": 4, "disagree": 0}, "on_each_pair's_order": {"agree": 6, "disagree": 0}, "mean_difference": 0.29, "mean_absolute_difference_as_percent_of_the_mean_size": 23.7, "mean_absolute_difference_in_changes_between_members_as_percent_of_their_mean_size": 27.8}, "RPBE against r²SCAN+rVV10": {"on_each_member's_sign": {"agree": 4, "disagree": 0}, "on_each_pair's_order": {"agree": 5, "disagree": 0, "too_close_to_tell": 1}, "mean_difference": 0.23, "mean_absolute_difference_as_percent_of_the_mean_size": 18.8, "mean_absolute_difference_in_changes_between_members_as_percent_of_their_mean_size": 23.3}}}, {"quantity": "the largest rise on the whole way from the reactants to the products, any desorption included, in eV", "methods_and_checks": ["Plane-wave PAW DFT on slabs in the DFT code, with no zero-point terms. A learned potential proposed the structures, r²SCAN+rVV10 converged them, and any other method is a single point on those. Where 17 saddles from the same search were set against experiments, mostly for small molecules on silicon and metals, r²SCAN+rVV10's energy from the gas was off by 0.38 eV on average (70% of their mean size), and too low in 16. Against seven measured activation energies of eliminations from silanes, halodisilanes and germanes in the gas, r²SCAN+rVV10 with zero-point terms was off by 0.18 eV on average (8%), and missed our mark on the changes between like reactions (0.28 eV off, or about 100% of their mean size). On those molecules ωB97M-V (7%) and CCSD(T) (5%) met our marks. The highest step of one atom's removal didn't predict the measured activation energies of eight whole etches of Si and SiO₂, and missed our mark. Three of those, all by halogens or their atoms, had a stage for which no path to a stable product was found, and the other five were off by 0.8 eV on average (about 80%). RPBE has no dispersion term, so can put a state that dispersion binds, as it does a large adsorbed molecule, far too high. The methods' agreement is therefore also counted without it. A value “on a cluster” is a hybrid's on the slab, corrected to the named method on a cluster that is cut from it, and so isn't independent of that hybrid's."], "members": [{"member": "HF", "note": "Its own record lists a doubt. On its path the second molecule reacts by itself, and relays no proton, and the first only takes its place afterwards. Earlier steps left its group in a pit, and the value includes the relief of any strain there.", "r²SCAN+rVV10": 1.56, "CCSD(T) on a cluster": 1.9, "HSE06-D3(BJ)": 1.82, "rev-vdW-DF2": 1.58, "RPBE": 1.83, "ωB97M-V": 1.78}, {"member": "H₂O", "note": "Its own record lists a doubt. Earlier steps left its group in a pit, and the value includes the relief of any strain there.", "r²SCAN+rVV10": 1.3, "CCSD(T) on a cluster": 1.67, "HSE06-D3(BJ)": 1.38, "rev-vdW-DF2": 1.37, "RPBE": 1.54, "ωB97M-V": 1.56}, {"member": "NH₃", "note": "Its own record lists a doubt. Earlier steps left its group in a pit, and the value includes the relief of any strain there.", "r²SCAN+rVV10": 0.58, "CCSD(T) on a cluster": 0.67, "HSE06-D3(BJ)": 0.57, "rev-vdW-DF2": 0.64, "RPBE": 0.9, "ωB97M-V": 0.64}, {"member": "none", "note": "Its own record lists a doubt. Earlier steps left its group in a pit, and the value includes the relief of any strain there.", "r²SCAN+rVV10": 1.45, "CCSD(T) on a cluster": 1.81, "HSE06-D3(BJ)": 1.63, "rev-vdW-DF2": 1.45, "RPBE": 1.61, "ωB97M-V": 1.7}], "agreement": {"margin": 0.03, "all methods but CCSD(T) on a cluster and RPBE": {"on_each_member's_sign": {"agree": 4, "disagree": 0}, "on_each_pair's_order": {"agree": 6, "disagree": 0}}, "all methods": {"on_each_member's_sign": {"agree": 4, "disagree": 0}, "on_each_pair's_order": {"agree": 6, "disagree": 0}}, "HSE06-D3(BJ) against r²SCAN+rVV10": {"on_each_member's_sign": {"agree": 4, "disagree": 0}, "on_each_pair's_order": {"agree": 6, "disagree": 0}, "mean_difference": 0.127, "mean_absolute_difference_as_percent_of_the_mean_size": 10.8, "mean_absolute_difference_in_changes_between_members_as_percent_of_their_mean_size": 29.4}, "rev-vdW-DF2 against r²SCAN+rVV10": {"on_each_member's_sign": {"agree": 4, "disagree": 0}, "on_each_pair's_order": {"agree": 6, "disagree": 0}, "mean_difference": 0.0375, "mean_absolute_difference_as_percent_of_the_mean_size": 3.1, "mean_absolute_difference_in_changes_between_members_as_percent_of_their_mean_size": 8.1}, "ωB97M-V against r²SCAN+rVV10": {"on_each_member's_sign": {"agree": 4, "disagree": 0}, "on_each_pair's_order": {"agree": 6, "disagree": 0}, "mean_difference": 0.198, "mean_absolute_difference_as_percent_of_the_mean_size": 16.2, "mean_absolute_difference_in_changes_between_members_as_percent_of_their_mean_size": 20.4}, "CCSD(T) on a cluster against r²SCAN+rVV10": {"on_each_member's_sign": {"agree": 4, "disagree": 0}, "on_each_pair's_order": {"agree": 6, "disagree": 0}, "mean_difference": 0.29, "mean_absolute_difference_as_percent_of_the_mean_size": 23.7, "mean_absolute_difference_in_changes_between_members_as_percent_of_their_mean_size": 27.8}, "RPBE against r²SCAN+rVV10": {"on_each_member's_sign": {"agree": 4, "disagree": 0}, "on_each_pair's_order": {"agree": 6, "disagree": 0}, "mean_difference": 0.248, "mean_absolute_difference_as_percent_of_the_mean_size": 20.2, "mean_absolute_difference_in_changes_between_members_as_percent_of_their_mean_size": 16.5}}}, {"quantity": "the saddle's energy from the gas, in eV", "methods_and_checks": ["Plane-wave PAW DFT on slabs in the DFT code, with no zero-point terms. A learned potential proposed the structures, r²SCAN+rVV10 converged them, and any other method is a single point on those. Where 17 saddles from the same search were set against experiments, mostly for small molecules on silicon and metals, r²SCAN+rVV10's energy from the gas was off by 0.38 eV on average (70% of their mean size), and too low in 16. Against seven measured activation energies of eliminations from silanes, halodisilanes and germanes in the gas, r²SCAN+rVV10 with zero-point terms was off by 0.18 eV on average (8%), and missed our mark on the changes between like reactions (0.28 eV off, or about 100% of their mean size). On those molecules ωB97M-V (7%) and CCSD(T) (5%) met our marks. The highest step of one atom's removal didn't predict the measured activation energies of eight whole etches of Si and SiO₂, and missed our mark. Three of those, all by halogens or their atoms, had a stage for which no path to a stable product was found, and the other five were off by 0.8 eV on average (about 80%). RPBE has no dispersion term, so can put a state that dispersion binds, as it does a large adsorbed molecule, far too high. The methods' agreement is therefore also counted without it. A value “on a cluster” is a hybrid's on the slab, corrected to the named method on a cluster that is cut from it, and so isn't independent of that hybrid's."], "members": [{"member": "HF", "note": "Its own record lists a doubt. On its path the second molecule reacts by itself, and relays no proton, and the first only takes its place afterwards. Earlier steps left its group in a pit, and the value includes the relief of any strain there.", "r²SCAN+rVV10": 0.83, "CCSD(T) on a cluster": 1.27, "HSE06-D3(BJ)": 1.2, "rev-vdW-DF2": 0.95, "RPBE": 1.69, "ωB97M-V": 1.12}, {"member": "H₂O", "note": "Its own record lists a doubt. Earlier steps left its group in a pit, and the value includes the relief of any strain there.", "r²SCAN+rVV10": 0.46, "CCSD(T) on a cluster": 0.9, "HSE06-D3(BJ)": 0.63, "rev-vdW-DF2": 0.63, "RPBE": 1.38, "ωB97M-V": 0.76}, {"member": "NH₃", "note": "Its own record lists a doubt. Earlier steps left its group in a pit, and the value includes the relief of any strain there.", "r²SCAN+rVV10": -0.44, "CCSD(T) on a cluster": -0.18, "HSE06-D3(BJ)": -0.33, "rev-vdW-DF2": -0.27, "RPBE": 0.44, "ωB97M-V": -0.27}, {"member": "none", "note": "Its own record lists a doubt. Earlier steps left its group in a pit, and the value includes the relief of any strain there.", "r²SCAN+rVV10": 1.18, "CCSD(T) on a cluster": 1.58, "HSE06-D3(BJ)": 1.43, "rev-vdW-DF2": 1.24, "RPBE": 1.61, "ωB97M-V": 1.43}], "agreement": {"margin": 0.03, "all methods but CCSD(T) on a cluster and RPBE": {"on_each_member's_sign": {"agree": 4, "disagree": 0}, "on_each_pair's_order": {"agree": 6, "disagree": 0}}, "all methods": {"on_each_member's_sign": {"agree": 3, "disagree": 1}, "on_each_pair's_order": {"agree": 5, "disagree": 1}}, "HSE06-D3(BJ) against r²SCAN+rVV10": {"on_each_member's_sign": {"agree": 4, "disagree": 0}, "on_each_pair's_order": {"agree": 6, "disagree": 0}, "mean_difference": 0.225, "mean_absolute_difference_as_percent_of_the_mean_size": 30.9, "mean_absolute_difference_in_changes_between_members_as_percent_of_their_mean_size": 16.4}, "rev-vdW-DF2 against r²SCAN+rVV10": {"on_each_member's_sign": {"agree": 4, "disagree": 0}, "on_each_pair's_order": {"agree": 6, "disagree": 0}, "mean_difference": 0.13, "mean_absolute_difference_as_percent_of_the_mean_size": 17.9, "mean_absolute_difference_in_changes_between_members_as_percent_of_their_mean_size": 7.3}, "ωB97M-V against r²SCAN+rVV10": {"on_each_member's_sign": {"agree": 4, "disagree": 0}, "on_each_pair's_order": {"agree": 6, "disagree": 0}, "mean_difference": 0.253, "mean_absolute_difference_as_percent_of_the_mean_size": 34.7, "mean_absolute_difference_in_changes_between_members_as_percent_of_their_mean_size": 8.2}, "CCSD(T) on a cluster against r²SCAN+rVV10": {"on_each_member's_sign": {"agree": 4, "disagree": 0}, "on_each_pair's_order": {"agree": 6, "disagree": 0}, "mean_difference": 0.385, "mean_absolute_difference_as_percent_of_the_mean_size": 52.9, "mean_absolute_difference_in_changes_between_members_as_percent_of_their_mean_size": 11.1}, "RPBE against r²SCAN+rVV10": {"on_each_member's_sign": {"agree": 3, "disagree": 1}, "on_each_pair's_order": {"agree": 5, "disagree": 1}, "mean_difference": 0.772, "mean_absolute_difference_as_percent_of_the_mean_size": 106.2, "mean_absolute_difference_in_changes_between_members_as_percent_of_their_mean_size": 28.5}}}, {"quantity": "the adsorption energy, in eV", "methods_and_checks": ["Plane-wave PAW DFT on slabs in the DFT code, with no zero-point terms. A learned potential proposed the structures, r²SCAN+rVV10 converged them, and any other method is a single point on those. Where 17 saddles from the same search were set against experiments, mostly for small molecules on silicon and metals, r²SCAN+rVV10's energy from the gas was off by 0.38 eV on average (70% of their mean size), and too low in 16. Against seven measured activation energies of eliminations from silanes, halodisilanes and germanes in the gas, r²SCAN+rVV10 with zero-point terms was off by 0.18 eV on average (8%), and missed our mark on the changes between like reactions (0.28 eV off, or about 100% of their mean size). On those molecules ωB97M-V (7%) and CCSD(T) (5%) met our marks. The highest step of one atom's removal didn't predict the measured activation energies of eight whole etches of Si and SiO₂, and missed our mark. Three of those, all by halogens or their atoms, had a stage for which no path to a stable product was found, and the other five were off by 0.8 eV on average (about 80%). RPBE has no dispersion term, so can put a state that dispersion binds, as it does a large adsorbed molecule, far too high. The methods' agreement is therefore also counted without it. A value “on a cluster” is a hybrid's on the slab, corrected to the named method on a cluster that is cut from it, and so isn't independent of that hybrid's."], "members": [{"member": "HF", "note": "Its own record lists a doubt. On its path the second molecule reacts by itself, and relays no proton, and the first only takes its place afterwards. Earlier steps left its group in a pit, and the value includes the relief of any strain there.", "r²SCAN+rVV10": -0.73, "CCSD(T) on a cluster": -0.63, "HSE06-D3(BJ)": -0.62, "rev-vdW-DF2": -0.63, "RPBE": -0.14, "ωB97M-V": -0.66}, {"member": "H₂O", "note": "Its own record lists a doubt. Earlier steps left its group in a pit, and the value includes the relief of any strain there.", "r²SCAN+rVV10": -0.85, "CCSD(T) on a cluster": -0.77, "HSE06-D3(BJ)": -0.75, "rev-vdW-DF2": -0.75, "RPBE": -0.16, "ωB97M-V": -0.8}, {"member": "NH₃", "note": "Its own record lists a doubt. Earlier steps left its group in a pit, and the value includes the relief of any strain there.", "r²SCAN+rVV10": -0.99, "CCSD(T) on a cluster": -0.85, "HSE06-D3(BJ)": -0.9, "rev-vdW-DF2": -0.92, "RPBE": -0.46, "ωB97M-V": -0.91}, {"member": "none", "note": "Its own record lists a doubt. Earlier steps left its group in a pit, and the value includes the relief of any strain there.", "r²SCAN+rVV10": -0.28, "CCSD(T) on a cluster": -0.24, "HSE06-D3(BJ)": -0.21, "rev-vdW-DF2": -0.21, "RPBE": 0.07, "ωB97M-V": -0.26}], "agreement": {"margin": 0.03, "all methods but CCSD(T) on a cluster and RPBE": {"on_each_member's_sign": {"agree": 4, "disagree": 0}, "on_each_pair's_order": {"agree": 6, "disagree": 0}}, "all methods": {"on_each_member's_sign": {"agree": 3, "disagree": 1}, "on_each_pair's_order": {"agree": 5, "disagree": 0, "too_close_to_tell": 1}}, "HSE06-D3(BJ) against r²SCAN+rVV10": {"on_each_member's_sign": {"agree": 4, "disagree": 0}, "on_each_pair's_order": {"agree": 6, "disagree": 0}, "mean_difference": 0.0925, "mean_absolute_difference_as_percent_of_the_mean_size": 13.0, "mean_absolute_difference_in_changes_between_members_as_percent_of_their_mean_size": 5.8}, "rev-vdW-DF2 against r²SCAN+rVV10": {"on_each_member's_sign": {"agree": 4, "disagree": 0}, "on_each_pair's_order": {"agree": 6, "disagree": 0}, "mean_difference": 0.085, "mean_absolute_difference_as_percent_of_the_mean_size": 11.9, "mean_absolute_difference_in_changes_between_members_as_percent_of_their_mean_size": 5.3}, "ωB97M-V against r²SCAN+rVV10": {"on_each_member's_sign": {"agree": 4, "disagree": 0}, "on_each_pair's_order": {"agree": 6, "disagree": 0}, "mean_difference": 0.055, "mean_absolute_difference_as_percent_of_the_mean_size": 7.7, "mean_absolute_difference_in_changes_between_members_as_percent_of_their_mean_size": 8.9}, "CCSD(T) on a cluster against r²SCAN+rVV10": {"on_each_member's_sign": {"agree": 4, "disagree": 0}, "on_each_pair's_order": {"agree": 6, "disagree": 0}, "mean_difference": 0.09, "mean_absolute_difference_as_percent_of_the_mean_size": 12.6, "mean_absolute_difference_in_changes_between_members_as_percent_of_their_mean_size": 14.2}, "RPBE against r²SCAN+rVV10": {"on_each_member's_sign": {"agree": 3, "disagree": 1}, "on_each_pair's_order": {"agree": 5, "disagree": 0, "too_close_to_tell": 1}, "mean_difference": 0.54, "mean_absolute_difference_as_percent_of_the_mean_size": 75.8, "mean_absolute_difference_in_changes_between_members_as_percent_of_their_mean_size": 48.0}}}, {"quantity": "the reaction energy, in eV", "methods_and_checks": ["Plane-wave PAW DFT on slabs in the DFT code, with no zero-point terms. A learned potential proposed the structures, r²SCAN+rVV10 converged them, and any other method is a single point on those. Where 17 saddles from the same search were set against experiments, mostly for small molecules on silicon and metals, r²SCAN+rVV10's energy from the gas was off by 0.38 eV on average (70% of their mean size), and too low in 16. Against seven measured activation energies of eliminations from silanes, halodisilanes and germanes in the gas, r²SCAN+rVV10 with zero-point terms was off by 0.18 eV on average (8%), and missed our mark on the changes between like reactions (0.28 eV off, or about 100% of their mean size). On those molecules ωB97M-V (7%) and CCSD(T) (5%) met our marks. The highest step of one atom's removal didn't predict the measured activation energies of eight whole etches of Si and SiO₂, and missed our mark. Three of those, all by halogens or their atoms, had a stage for which no path to a stable product was found, and the other five were off by 0.8 eV on average (about 80%). RPBE has no dispersion term, so can put a state that dispersion binds, as it does a large adsorbed molecule, far too high. The methods' agreement is therefore also counted without it. A value “on a cluster” is a hybrid's on the slab, corrected to the named method on a cluster that is cut from it, and so isn't independent of that hybrid's. A relay comes back unchanged, so it can't change this energy. Any differences here only show which forms of the surface and the product each case's search found."], "members": [{"member": "HF", "note": "Its own record lists a doubt. On its path the second molecule reacts by itself, and relays no proton, and the first only takes its place afterwards. Earlier steps left its group in a pit, and the value includes the relief of any strain there.", "r²SCAN+rVV10": -1.5, "CCSD(T) on a cluster": -1.54, "HSE06-D3(BJ)": -1.29, "rev-vdW-DF2": -1.37, "RPBE": -1.81, "ωB97M-V": -1.46}, {"member": "H₂O", "note": "Its own record lists a doubt. Earlier steps left its group in a pit, and the value includes the relief of any strain there.", "r²SCAN+rVV10": -1.5, "CCSD(T) on a cluster": -1.54, "HSE06-D3(BJ)": -1.29, "rev-vdW-DF2": -1.37, "RPBE": -1.81, "ωB97M-V": -1.46}, {"member": "NH₃", "note": "Its own record lists a doubt. Earlier steps left its group in a pit, and the value includes the relief of any strain there.", "r²SCAN+rVV10": -1.5, "CCSD(T) on a cluster": -1.54, "HSE06-D3(BJ)": -1.29, "rev-vdW-DF2": -1.37, "RPBE": -1.81, "ωB97M-V": -1.46}, {"member": "none", "note": "Its own record lists a doubt. Earlier steps left its group in a pit, and the value includes the relief of any strain there.", "r²SCAN+rVV10": -1.5, "CCSD(T) on a cluster": -1.54, "HSE06-D3(BJ)": -1.29, "rev-vdW-DF2": -1.37, "RPBE": -1.81, "ωB97M-V": -1.46}], "agreement": {"margin": 0.03, "all methods but CCSD(T) on a cluster and RPBE": {"on_each_member's_sign": {"agree": 4, "disagree": 0}, "on_each_pair's_order": {"agree": 0, "disagree": 0, "too_close_to_tell": 6}}, "all methods": {"on_each_member's_sign": {"agree": 4, "disagree": 0}, "on_each_pair's_order": {"agree": 0, "disagree": 0, "too_close_to_tell": 6}}, "HSE06-D3(BJ) against r²SCAN+rVV10": {"on_each_member's_sign": {"agree": 4, "disagree": 0}, "on_each_pair's_order": {"agree": 0, "disagree": 0, "too_close_to_tell": 6}, "mean_difference": 0.21, "mean_absolute_difference_as_percent_of_the_mean_size": 14.0, "mean_absolute_difference_in_changes_between_members_as_percent_of_their_mean_size": null}, "rev-vdW-DF2 against r²SCAN+rVV10": {"on_each_member's_sign": {"agree": 4, "disagree": 0}, "on_each_pair's_order": {"agree": 0, "disagree": 0, "too_close_to_tell": 6}, "mean_difference": 0.13, "mean_absolute_difference_as_percent_of_the_mean_size": 8.7, "mean_absolute_difference_in_changes_between_members_as_percent_of_their_mean_size": null}, "ωB97M-V against r²SCAN+rVV10": {"on_each_member's_sign": {"agree": 4, "disagree": 0}, "on_each_pair's_order": {"agree": 0, "disagree": 0, "too_close_to_tell": 6}, "mean_difference": 0.04, "mean_absolute_difference_as_percent_of_the_mean_size": 2.7, "mean_absolute_difference_in_changes_between_members_as_percent_of_their_mean_size": null}, "CCSD(T) on a cluster against r²SCAN+rVV10": {"on_each_member's_sign": {"agree": 4, "disagree": 0}, "on_each_pair's_order": {"agree": 0, "disagree": 0, "too_close_to_tell": 6}, "mean_difference": -0.04, "mean_absolute_difference_as_percent_of_the_mean_size": 2.7, "mean_absolute_difference_in_changes_between_members_as_percent_of_their_mean_size": null}, "RPBE against r²SCAN+rVV10": {"on_each_member's_sign": {"agree": 4, "disagree": 0}, "on_each_pair's_order": {"agree": 0, "disagree": 0, "too_close_to_tell": 6}, "mean_difference": -0.31, "mean_absolute_difference_as_percent_of_the_mean_size": 20.7, "mean_absolute_difference_in_changes_between_members_as_percent_of_their_mean_size": null}}}]}